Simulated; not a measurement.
{"formula": "RbZr2(PO4)3", "space_group": "R-3c", "property": "point defect", "of": {"defect": "Ta on Zr's site"}, "method": {"name": "HSE06 supercell at one k-point, with the atoms held where r²SCAN left them after a search in PBEsol, and corrected for its size", "program": "VASP 6.6.1, with our DFT code for the band gap and the permittivities, and pydefect 0.10.1 for the correction"}, "notes": ["Charges from +1 to −3 were calculated, in a supercell of 108 atoms whose images lie 9.6 Å apart. There, at one mean-value k-point, away from Γ, VASP relaxed 19 defect structures with PBEsol, and then, with r²SCAN, the best at each charge that the defect held. A relaxation stops, often at its first step in the second functional, once it is predicted to gain under 4 meV more in the first or 8 meV in the second, and that gain is counted. One that runs out of steps may have up to 50 meV left. The size correction (after Kumagai and Oba) uses a static permittivity of 9.5 to 9.7 by axis.", "Where Ta has a partly filled d or f shell, its levels are less sure, since its structures and spins come from semilocal functionals, and a hybrid too can misplace such a shell.", "Each charge's spin was chosen at a k-point that splits degenerate levels, and in PBEsol unless another came close there, so a higher one may be the true one. Only the nearest neighbours are listed, so longer bonds may be left out.", "The remaining notes are on the crystal's structure and ground state.", "The gap in r²SCAN is typically 20 to 30% too narrow, by our tests."], "caution": "Some of these results are doubtful; see the notes after them.", "values": {"host_band_gap_eV": 6.33, "stable_charges": [1, 0, -1], "transition_levels": [{"charges": "+1/0", "above_valence_band_eV": 4.58, "below_conduction_band_eV": 1.75}, {"charges": "0/-1", "above_valence_band_eV": 5.82, "below_conduction_band_eV": 0.51}]}, "structure": {"cell": {"a": 8.707, "c": 24.529}, "sites": [["Rb", "6b", 0, 0, 0], ["Zr", "12c", 0, 0, 0.1511], ["P", "18e", 0.2848, 0, 0.25], ["O", "36f", 0.0262, 0.2017, 0.9004], ["O", "36f", 0.0548, 0.2143, 0.2009]], "relaxed_in": "r²SCAN", "starting_structure": "a calculated one from the Materials Cloud three-dimensional crystals database, as copied in the data set Massive Atomic Diversity"}, "ground_state": {"method": "r²SCAN", "program": "our DFT code", "energy_above_hull_meV_per_atom": 0, "magnetic_order": "none"}, "notes_on_the_results": {"notes": ["VASP then ran HSE06 on three of the defect's structures and on the perfect cell, with the atoms held. Those are the states that were stable in r²SCAN or might become so, with any other spin that lay lowest in PBEsol but that neither of the two could hold, and the hybrid hasn't tested any other charge. The valence-band top is the perfect cell's highest level, moved by r²SCAN's step from its k-point to the true top, and the gap of 6.3 eV is HSE06's by our DFT code.", "As the Fermi level rises through the gap, the defect's charge goes from +1 to 0, then −1. (+1/0) lies 4.58 eV above the valence-band top and 1.75 eV below the conduction-band bottom. (0/−1) lies 5.82 eV above the valence-band top and 0.51 eV below the conduction-band bottom.", "Counting from the valence-band top, the study from r²SCAN's energies, in the same gap, has (+1/0) at 4.76 eV; (0/−1) at 5.78 eV.", "At a charge of +1, it has 6 O at 1.98 Å, where Zr had 6 O at 2.08 Å. At a charge of 0, with one unpaired electron and 93% of the atoms' spin on one Ta, it has 6 O at 2.02 to 2.07 Å, where Zr had 6 O at 2.08 Å. At a charge of −1, with two unpaired electrons and 91% of the atoms' spin on one Ta, it has 6 O at 2.08 to 2.13 Å, where Zr had 6 O at 2.08 Å.", "In the study in r²SCAN, the last electron at a charge of −1 is bound hardly more deeply, if at all, than one that traps itself in the perfect crystal, which gains 0.84 eV with its self-interaction avoided. So it may belong or pass to the host, and that charge may not be stable. HSE06 often makes so wide a gap too narrow, by a few tenths of an eV or, in the widest, by over 2 eV, so levels may lie further from one edge or both than is given, and one just inside the true gap may be missed."], "on_the_method": {"known_error": "Twenty donors' levels were 0.13 eV from measured ones on average, but the eight deeper than 0.1 eV were 0.3 off and the worst 1.2."}}, "run_times": {"this_property": ["Our DFT code, r²SCAN single point (36 atoms, 25 k-points): 17 s on 4 vCPUs (Intel Xeon).", "Our DFT code, HSE06 single point with band energies (36 atoms, 16 k-points, bands at 2 k-points): 89 s on 16 vCPUs (AMD EPYC).", "Our DFT code, r²SCAN single point with band energies (36 atoms, 50 k-points, bands at 4 k-points): 13 s on 16 vCPUs (Intel Xeon).", "Our DFT code, r²SCAN DFPT Γ-point phonons, permittivity and Born charges with their ground state (36 atoms, 25 k-points, further k-points of its own for the field's response): 81 s on 16 vCPUs (AMD EPYC).", "pydefect, finite-size charge corrections, 23 runs: 2 to 4 s each on 4 vCPUs, summing to 58 s.", "Its runs, timed or not, include those on the perfect crystal, and the semilocal search for the defect's structures."]}}